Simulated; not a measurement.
{"formula": "HfZrPd2Sn2", "space_group": "Pm", "property": "refractive index and optical absorption", "method": {"name": "r²SCAN by independent particles, moved to HSE06's gap, without excitons, local fields, phonons or spin–orbit coupling", "program": "dft", "known_error": "In our tests on 54 crystals with direct gaps over 1.2 eV, it missed the refractive index measured below the gap by 3% on average, while Abbe numbers were about a quarter too high, and absorption near the edge was often only half the measured."}, "notes": ["The onsets share the error of HSE06's gap. In our tests on nine compounds of Pd, Pt or Ir without moments, none an oxide, fluoride or chloride, HSE06 missed the measured gap by 0.3 eV on average, either way.", "The remaining notes are on the crystal's structure and ground state.", "In an intermetallic compound, boride, carbide or silicide of a transition metal, the gap in r²SCAN can be too wide as well as too narrow."], "structure": {"cell": {"a": 8.967, "b": 4.483, "c": 13.45, "beta": 109.47}, "sites": [["Hf", "1a", 0, 0, 0], ["Hf", "1a", 0.2501, 0, 0.5003], ["Hf", "1a", 0.4999, 0, 0], ["Hf", "1b", 0.1252, 0.5, 0.7503], ["Zr", "1a", 0.75, 0, 0.5003], ["Zr", "1b", 0.375, 0.5, 0.25], ["Zr", "1b", 0.6251, 0.5, 0.7503], ["Zr", "1b", 0.875, 0.5, 0.25], ["Pd", "1a", 0.1877, 0, 0.8751], ["Pd", "1a", 0.4364, 0, 0.3758], ["Pd", "1a", 0.6879, 0, 0.8764], ["Pd", "1a", 0.9392, 0, 0.3757], ["Pd", "1b", 0.062, 0.5, 0.1236], ["Pd", "1b", 0.3111, 0.5, 0.625], ["Pd", "1b", 0.5615, 0.5, 0.1237], ["Pd", "1b", 0.8144, 0.5, 0.6262], ["Sn", "1a", 0.1247, 0, 0.2495], ["Sn", "1a", 0.3745, 0, 0.7502], ["Sn", "1a", 0.6248, 0, 0.2498], ["Sn", "1a", 0.8761, 0, 0.751], ["Sn", "1b", 0.0008, 0.5, 0.5005], ["Sn", "1b", 0.2496, 0.5, 0.9993], ["Sn", "1b", 0.4997, 0.5, 0.5007], ["Sn", "1b", 0.75, 0.5, 0.0001]], "relaxed_in": "r²SCAN", "starting_structure": "a calculated one from the Open Quantum Materials Database"}, "values": {"refractive_index_at_long_wavelengths": 4.21, "electronic_permittivity": 17.7, "refractive_index_at_589_nm": 4.77, "refractive_index_at_589_nm_by_polarisation": {"perpendicular to the ab plane": 4.75, "along b": 4.77, "along a": 4.8}, "birefringence_at_long_wavelengths": 0.001, "birefringence_at_589_nm": 0.057, "abbe_number": null, "onset_of_direct_absorption_at_1_per_μm_eV": 1.48, "onset_above_band_gap_eV": 0.87, "onset_of_direct_absorption_at_10_per_μm_eV": 1.67, "direct_absorption_at_589_nm_per_μm": 45, "efficiency_of_an_ideal_solar_cell_0.5_μm_thick_by_direct_absorption_percent": 9.2}, "ground_state": {"method": "r²SCAN", "program": "dft", "energy_above_hull_meV_per_atom": 0, "magnetic_order": "none"}, "notes_on_the_results": {"notes": ["Every transition is moved up by 0.09 eV, which makes the least direct gap 0.61 eV, as in HSE06. That is also its band gap.", "The transition across r²SCAN's least direct gap, at Γ, is forbidden or nearly so: its Kane energy 2|p|²/m is under 0.01 eV. The first transition at that point whose mean Kane energy is 1 eV or more lies 0.90 eV higher.", "Direct absorption that is under 1 per μm, but can still matter in a thick piece, begins at the least direct gap of 0.61 eV.", "The polarisations' onsets lie close together: their spread, from where one reaches 1 per μm to where all do, is 0.02 eV.", "Up to 8 eV, the mean ε₂, smoothed by 0.1 eV, has peaks of 22 at 1.9 eV, 24 at 2.9 eV and 14 at 5.4 eV.", "Light of 589 nm lies above the direct gap, so the index there is the real part of a complex one, which we haven't tested and which can change fast with the wavelength. The mean index doesn't rise from 656 nm to 486, where it is 5.48 and 4.62, so it has no Abbe number.", "Sunlight (AM1.5G) offers 61.9 mA/cm² above the band gap of 0.61 eV, of which a film 500 nm thick on a mirror, with no reflection at its front, absorbs 31.0. With only the radiative loss of a perfect absorber with that gap, a film's efficiency would be 9.2%."]}, "run_times": {"this_property": ["HSE06 single point with band energies (24 atoms, 30 k-points, bands at 4 k-points): 66 s on 32 vCPUs (AMD EPYC).", "r²SCAN single point with independent-particle optics (24 atoms, 80 k-points, 381 bands, k·p interpolation between the k-points): 3.5 min on 16 vCPUs (AMD EPYC).", "r²SCAN single point with independent-particle optics (24 atoms, 80 k-points, 1 k-point for the optics, 114 empty bands): 78 s on 16 vCPUs (AMD EPYC).", "Together these used 1.9 vCPU-hours."]}}